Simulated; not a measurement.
{"formula": "Li3Sr2IrO6", "space_group": "P-1", "property": "band gap", "method": {"name": "HSE06, without phonons or spin–orbit coupling", "program": "dft", "known_error": "In our one test on a magnet of a 4d or 5d metal HSE06's gap was about 2 eV wider than the measured one, and in 44 magnetic insulators of 3d metals it missed by 0.7 eV on average."}, "notes": ["Whether the gap is direct is judged in the zone of the magnetic cell, which is twice as large as the crystal's primitive cell and folds its bands.", "Spin–orbit coupling, which is left out, may change this gap.", "The remaining notes are on the crystal's structure and ground state.", "The magnetic orders were compared without spin–orbit coupling, which is strong on Ir, and can change which is lowest.", "r²SCAN can choose the wrong magnetic order, or give one to a crystal that really has none."], "caution": "Some of these results are doubtful; see the notes after them.", "structure": {"cell": {"a": 5.202, "b": 5.629, "c": 6.076, "alpha": 62.53, "beta": 79.98, "gamma": 71.63}, "sites": [["Li", "1a", 0, 0, 0], ["Li", "2i", 0.0041, 0.6075, 0.7888], ["Sr", "2i", 0.4709, 0.8447, 0.3409], ["Ir", "1e", 0.5, 0.5, 0], ["O", "2i", 0.2436, 0.8421, 0.748], ["O", "2i", 0.2659, 0.5444, 0.2713], ["O", "2i", 0.2672, 0.278, 0.9853]], "relaxed_in": "r²SCAN", "starting_structure": "a guess, made by putting other elements into a structure that a learned potential had relaxed, and scaling its cell"}, "values": {"band_gap_eV": 1.88, "gap_type": "indirect", "least_direct_gap_eV": 1.92, "band_gap_with_spin_orbit_eV": null}, "ground_state": {"method": "r²SCAN", "program": "dft", "energy_above_hull_meV_per_atom": 106, "band_gap_eV": 0.59, "band_gap_with_spin_orbit_eV": 0.44, "magnetic_order": "antiferromagnetic", "kind_of_order_is_decided_in_this_method": false}, "notes_on_the_results": {"notes": ["HSE06 can hold up moments and open a false gap in a compound of a 4d or 5d metal that is really a metal, as many ruthenates and molybdates are.", "HSE06 with spin–orbit coupling isn't set up here for magnets. The change that the coupling makes in r²SCAN would leave a gap of 1.73 eV, but what it does to this partly filled shell there needn't hold in HSE06.", "The remaining notes are on the crystal's structure and ground state.", "The crystal's relaxation began in space group C2/m with 12 atoms in the primitive cell, and didn't keep that symmetry.", "The magnetic order is undecided, since the lowest states are too close to rank with confidence.", "The gap depends on the order: in r²SCAN and on the same k-points, another state, with a net moment of 2.0 μB per formula unit, has a gap that is 0.07 eV narrower.", "By the formula's charges, its Ir has four 5d electrons, and in an octahedron spin–orbit coupling usually leaves such an ion with no moment (J = 0). So the real crystal may well have no moments on Ir, and no order of them. In our tests K₂OsBr₆ and Ba₂YIrO₆ kept their moments even with the coupling, though both are really non-magnetic (Warzanowski et al., doi:10.1103/PhysRevB.108.125120, 2023; and Hammerath et al., arXiv:1707.06027, 2017)."]}, "run_times": {"this_property": ["HSE06 single point with band energies (24 atoms, 24 k-points, bands at 7 k-points, spin-polarised): 58 s on 16 vCPUs (Intel Xeon)."]}}